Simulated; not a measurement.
{"formula": "Mg3AgIn4", "space_group": "C2/m", "property": "orbital make-up of the electronic states", "method": {"name": "r²SCAN, with Löwdin's projections of the states", "program": "our DFT code", "known_error": "In our tests on 61 crystals, our DFT code and VASP agreed within 0.05 eV on a centre and 1 point on a share nine times in ten, but another choice of orbitals often changes a share by 10 to 60% of itself, and typically moves a centre by 0.1 eV, or by 0.3 for an early metal's d and 0.7 for a metal's p."}, "notes": ["Our DFT code projects the states on free atoms' orbitals, made orthogonal by Löwdin's method, and our own script averages over energy, so counts and shares are approximate.", "A shell's centre is the mean energy of the middle 80% of its filled states, over all its element's atoms, and its marks are the means around their 10% and 90% points. Its count includes its share of the bonds, so a formally empty shell has one too.", "Energies are from the Fermi level, and states are counted down to −12 eV, or −17 for In 5s and In 5p. A shell may have gaps between its marks, so its centre is a mean and needn't be a level. Weight in a distant band can pull a mark far out, and the centre too.", "Densities of states are of both spins, and are converged to about 5%, except beside narrow peaks and in dips. Those at the Fermi level are averaged over about 0.1 eV, so beside a steep edge they take in its tail.", "The rest of the states lies in shells that aren't named, such as most elements' outer s, or in no orbital, as between the atoms. Most metals' empty p shells aren't projected on, so their neighbours' counts and shares take in part of that weight.", "These states are calculated without spin–orbit coupling, which would split In 5p."], "caution": "The crystal's structure or ground state is in some doubt; see the notes after the results.", "structure": {"cell": {"a": 26.099, "b": 3.178, "c": 4.567, "beta": 91.74}, "sites": [["Mg", "2a", 0, 0, 0], ["Mg", "4i", 0.1507, 0, 0.7405], ["Ag", "2d", 0, 0.5, 0.5], ["In", "4i", 0.2819, 0, 0.7531], ["In", "4i", 0.4032, 0, 0.7698]], "relaxed_in": "r²SCAN", "starting_structure": "a calculated one from the Alexandria database"}, "values": {"filled_shells": {"Ag 4d": {"electrons_per_atom": 9.9, "centre_eV": -5.27, "lower_mark_eV": -5.9, "upper_mark_eV": -4.6}, "In 5s": {"electrons_per_atom": 1.4, "centre_eV": -5.18, "lower_mark_eV": -8.3, "upper_mark_eV": -1.2}, "In 5p": {"electrons_per_atom": 2.4, "centre_eV": -3.04, "lower_mark_eV": -6.9, "upper_mark_eV": -0.6}}, "states_at_the_fermi_level_per_eV_per_atom": 0.39, "mean_states_per_eV_per_atom_in_ranges_from_the_fermi_level": {"−1.5 to 0 eV": 0.38, "−0.3 to 0 eV": 0.38, "0 to 0.3 eV": 0.36, "0 to 1.5 eV": 0.39}, "shares_at_the_fermi_level_percent": {"In 5p": 55, "In 5s": 15, "Ag 4d": 1, "the rest": 29}, "states_at_the_fermi_level_per_eV_per_atom_of_its_element": {"Ag 4d": 0.031, "In 5s": 0.12, "In 5p": 0.43}}, "ground_state": {"method": "r²SCAN", "program": "our DFT code", "energy_above_hull_meV_per_atom": 100, "magnetic_order": "none"}, "notes_on_the_results": {"notes": ["Within 1.5 eV of the Fermi level the density of states, per eV and atom and averaged over about 0.1 eV, is highest (0.42) at +0.40 eV. Within 1.5 eV of the Fermi level it is lowest (0.36) at −0.25 eV.", "The remaining notes are on the crystal's structure and ground state.", "Started from a learned potential's guess instead, DFT relaxes the crystal into another form, with space group C2/m and 22.40 Å³ per atom, which is 46 meV per atom lower, and which the energy above the hull doesn't count."]}, "run_times": {"this_property": ["Our DFT code, r²SCAN single point with density of states (8 atoms, 968 k-points, 6,615-point k-mesh for the density of states): 88 s on 16 vCPUs (AMD EPYC)."]}}